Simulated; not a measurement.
{"material": "amorphous SiO₂/largely crystalline HfO₂ with an oxide layer of 50% Ac and 50% Tl, at 3.6×10¹⁴ cations/cm²", "family": "thinner and thicker dipole layers between amorphous silica and largely crystalline hafnia", "design": {"dopant": "Ac", "codopant": "Tl", "share": 50, "cations": 4}, "added_cations_1e14_per_cm2": {"Ac": 1.81, "Tl": 1.81}, "method": "Learned potentials made this structure. NEP89 quenched the two films, and PET-MAD relaxed them, and then, with every mass set to 25 u, melted the middle of the stack at 5000 K, held it at 3200 K for 4.5 ps, cooled it to 1400 K in 9 ps and then to 100 K, and relaxed it. r²SCAN at 500 eV (PAW, Γ point, dipole correction) then relaxed it for up to 12 steps, towards 0.12 eV/Å. Atoms tagged 0 stayed where the potentials put them, and those tagged 2 moved as one body. The undoped stacks' and crystalline oxides' values were calculated beforehand in the DFT code, with the same PAW files. A threshold shift is the vacuum step of a blank, which is the same stack with a layer of HfO₂, less this stack's. The blank's layer has as many cations as this one. What HSE06 adds to the blank is taken from a blank with eight. No cell was tested for whether bonds still join the silica to the hafnia.", "check_against_measurements": "At this dose the method failed its check. With La, Al and Y, mean shifts from the blank were 0.165 V off, where predicting no shift gives 0.166, though the three came out in the measured order. From the stack with no layer, which wasn't the check's zero, they were 0.05 V off. The measured values were interpolated or scaled from other doses, and the other elements and quantities are unchecked at this one. No measured shift was compared for Ac. No measured shift was compared for Tl.", "limits": "There is no silicon channel, gate metal or fixed charge, and the layer was put at the interface by hand. The potentials have no explicit long-range electrostatics. PET-MAD's energies favour large dipoles more than r²SCAN's do, so it probably exaggerates differences between layers. The slab's free faces can set its gap. The melt's height is fixed by an assumed volume for each oxide, which the added thickness mostly repeats.", "note": "This is one small glass. Its step scatters from glass to glass by 0.6 to 1.2 V, depending on the layer, so only the mean of many is a prediction. A state's shares are as the DFT code divides it among the atoms, and another division would give other shares.", "zero_of_the_shifts": "The blank only adds HfO₂ to HfO₂, which should shift nothing, yet its vacuum step lies 0.21 ± 0.05 V from that of the stack with no layer, for an unknown cause. So the zero of these shifts is unsure by about that much, and those from the blank were mostly more negative than the measured ones.", "threshold_shift_of_all_cells_V": {"mean": -0.551, "standard_error": 0.073, "cells": 127, "mean_from_the_stack_with_no_layer": -0.332}, "r2SCAN": {"vacuum_step_hafnia_less_silica_eV": 0.42, "slab_gap_eV": 3.319, "highest_filled_state_shares": {"O": 0.6, "Si": 0.0, "Hf": 0.04, "Tl": 0.35, "Ac": 0.0}, "lowest_empty_state_shares": {"O": 0.64, "Si": 0.19, "Hf": 0.06, "Tl": 0.1, "Ac": 0.01}, "threshold_shift_V": -1.849, "largest_force_left_eV_per_angstrom": 0.3, "dopants": {"Ac": {"effective_coordination_number": 5.19, "oxygen_bond_angstrom": 2.478, "share_of_its_oxygens_on_Si": 0.18, "share_of_its_oxygens_on_Hf": 0.91}, "Tl": {"effective_coordination_number": 2.56, "oxygen_bond_angstrom": 2.523, "share_of_its_oxygens_on_Si": 0.0, "share_of_its_oxygens_on_Hf": 1.0}}, "Si_O_Si_bridges": 47, "oxygens_on_one_Si": 2, "O_O_bonds": 0}, "structure_from_the_learned_potentials": {"cell_angstrom": [10.5, 10.5, 28.0], "elements": "O O O O O Si Si O O O O O O O Si O O Si O O O Si Si Si Si O O Si O O O Si O Si O O O O O O O Si O O O Si O Si O O Si Si O O Si O Si O O Si Si O O O Si O Si O O Si O Si O O O O Hf Hf O Hf Hf O O O O O O O O Hf O O Hf Hf O Hf O Hf Hf O O O Hf O Hf Hf O Hf O Hf O O O O Hf O Hf Hf O Hf O Hf O Hf O O O O O O O O O O O O O O O Hf Hf Hf O O Tl O O Ac Tl O O Ac", "tags": "00010000110000011110000101110100111110010010011010111110110100111001111021121221221111122221212221111121122211212212122211121112221211222121211211111111", "positions_angstrom": [[8.595, 2.858, 5.185], [7.49, 2.323, 7.495], [4.572, 2.184, 7.779], [2.209, 5.988, 12.006], [8.938, 7.068, 8.436], [7.246, 3.088, 6.086], [4.482, 1.883, 6.19], [7.182, 4.684, 6.368], [7.957, 3.206, 11.806], [4.977, 0.103, 9.273], [0.291, 10.341, 7.849], [3.583, 8.041, 5.733], [9.866, 8.601, 6.143], [5.073, 6.066, 6.297], [10.054, 2.414, 5.787], [0.936, 6.176, 15.367], [3.747, 4.006, 12.294], [5.015, 1.711, 9.259], [3.902, 2.327, 10.258], [5.875, 2.416, 5.506], [7.478, 7.368, 6.335], [3.532, 6.531, 6.337], [8.811, 2.454, 8.417], [5.549, 7.861, 11.209], [6.568, 6.095, 6.871], [8.972, 3.695, 9.417], [2.584, 10.177, 10.379], [3.934, 2.453, 11.872], [2.935, 6.519, 7.858], [3.489, 5.04, 9.895], [10.207, 0.818, 5.449], [3.209, 9.513, 6.32], [4.891, 6.432, 11.771], [10.192, 8.962, 11.616], [0.739, 10.071, 12.194], [2.777, 1.43, 12.397], [9.01, 1.139, 9.354], [2.65, 5.409, 5.523], [6.499, 6.269, 8.492], [6.447, 2.077, 9.996], [4.184, 0.282, 5.945], [2.167, 3.931, 6.064], [1.041, 5.799, 9.624], [8.343, 9.506, 7.962], [10.048, 2.59, 7.397], [7.687, 6.728, 9.477], [5.442, 2.126, 12.407], [9.527, 10.202, 8.859], [8.044, 5.675, 10.642], [0.786, 3.398, 5.361], [3.653, 5.397, 11.467], [2.369, 10.364, 11.994], [9.902, 9.269, 10.083], [4.366, 8.314, 10.196], [0.759, 5.982, 11.217], [2.064, 4.099, 7.699], [3.734, 9.576, 9.407], [3.124, 9.337, 12.921], [1.741, 9.798, 5.725], [8.806, 4.284, 10.899], [8.673, 8.107, 7.167], [3.147, 9.31, 7.923], [0.223, 7.432, 11.679], [6.039, 8.816, 12.456], [7.4, 9.626, 12.893], [3.262, 2.797, 5.66], [2.335, 5.307, 8.769], [6.947, 7.866, 10.36], [7.449, 0.611, 12.189], [6.848, 1.998, 11.592], [8.838, 8.991, 12.472], [0.245, 10.005, 6.259], [3.855, 2.717, 22.749], [4.96, 2.763, 19.179], [4.809, 1.327, 17.083], [1.413, 2.716, 22.809], [8.737, 0.996, 18.608], [2.562, 4.466, 22.383], [9.062, 7.965, 20.795], [0.923, 9.751, 17.421], [10.474, 6.215, 21.285], [9.103, 9.721, 22.745], [7.722, 9.704, 18.572], [4.97, 6.222, 19.154], [2.463, 6.241, 18.787], [4.895, 9.718, 19.021], [2.176, 8.075, 16.97], [9.102, 2.72, 22.747], [6.661, 2.718, 22.802], [2.561, 0.966, 22.382], [6.342, 0.968, 20.984], [7.63, 6.257, 18.956], [7.808, 4.467, 22.376], [3.551, 4.462, 18.674], [1.413, 9.714, 22.808], [10.476, 2.717, 21.279], [9.065, 0.974, 20.791], [1.008, 2.675, 17.616], [3.577, 0.939, 18.651], [10.209, 9.71, 19.093], [10.137, 1.004, 17.127], [2.104, 0.962, 17.087], [2.562, 7.964, 22.385], [7.468, 1.326, 16.959], [0.963, 6.072, 17.365], [5.224, 6.218, 21.275], [6.338, 4.468, 20.985], [7.809, 7.967, 22.377], [10.229, 4.752, 11.598], [6.216, 2.816, 17.57], [3.814, 0.968, 20.797], [10.076, 7.899, 17.179], [6.662, 6.218, 22.8], [3.855, 9.72, 22.754], [8.76, 7.962, 18.708], [3.813, 7.972, 20.798], [3.584, 7.989, 18.615], [7.811, 0.968, 22.374], [1.09, 0.967, 20.993], [10.477, 9.715, 21.278], [10.188, 6.185, 19.106], [8.797, 4.492, 18.691], [2.436, 2.671, 19.022], [5.224, 2.717, 21.276], [4.933, 4.506, 17.179], [10.17, 4.369, 17.21], [10.197, 2.692, 19.154], [1.088, 4.468, 20.997], [1.415, 6.215, 22.815], [3.858, 6.218, 22.751], [7.562, 7.675, 16.771], [6.663, 9.718, 22.803], [7.553, 9.583, 14.519], [4.832, 7.665, 16.993], [9.06, 4.474, 20.792], [3.811, 4.472, 20.795], [9.103, 6.217, 22.756], [7.662, 2.759, 19.023], [1.09, 7.962, 20.996], [9.016, 8.166, 15.341], [5.224, 9.719, 21.279], [6.188, 6.16, 17.512], [0.327, 9.287, 15.202], [6.34, 7.969, 20.986], [9.615, 4.548, 14.621], [2.403, 9.699, 18.853], [2.148, 4.33, 17.152], [6.103, 9.827, 16.73], [9.917, 1.065, 14.482], [7.418, 4.497, 17.103], [8.892, 6.702, 14.247], [2.237, 7.839, 14.554]]}, "structure_after_r2SCAN": {"cell_angstrom": [10.5, 10.5, 28.0], "elements": "O O O O O Si Si O O O O O O O Si O O Si O O O Si Si Si Si O O Si O O O Si O Si O O O O O O O Si O O O Si O Si O O Si Si O O Si O Si O O Si Si O O O Si O Si O O Si O Si O O O O Hf Hf O Hf Hf O O O O O O O O Hf O O Hf Hf O Hf O Hf Hf O O O Hf O Hf Hf O Hf O Hf O O O O Hf O Hf Hf O Hf O Hf O Hf O O O O O O O O O O O O O O O Hf Hf Hf O O Tl O O Ac Tl O O Ac", "tags": "00010000110000011110000101110100111110010010011010111110110100111001111021121221221111122221212221111121122211212212122211121112221211222121211211111111", "positions_angstrom": [[8.595, 2.858, 5.185], [7.49, 2.323, 7.495], [4.572, 2.184, 7.779], [2.178, 5.984, 11.978], [8.938, 7.068, 8.436], [7.246, 3.088, 6.086], [4.482, 1.883, 6.19], [7.182, 4.684, 6.368], [7.936, 3.196, 11.742], [4.943, 0.097, 9.301], [0.291, 10.341, 7.849], [3.583, 8.041, 5.733], [9.866, 8.601, 6.143], [5.073, 6.066, 6.297], [10.054, 2.414, 5.787], [-0.295, 6.74, 15.219], [3.697, 3.984, 12.289], [4.965, 1.706, 9.266], [3.838, 2.301, 10.255], [5.875, 2.416, 5.506], [7.478, 7.368, 6.335], [3.532, 6.531, 6.337], [8.811, 2.454, 8.417], [5.524, 7.819, 11.144], [6.568, 6.095, 6.871], [8.968, 3.71, 9.388], [2.607, 10.07, 10.471], [3.893, 2.429, 11.872], [2.935, 6.519, 7.858], [3.467, 5.008, 9.89], [10.207, 0.818, 5.449], [3.209, 9.513, 6.32], [4.887, 6.391, 11.715], [10.116, 8.949, 11.628], [0.724, 9.976, 12.249], [2.768, 1.386, 12.411], [9.014, 1.141, 9.343], [2.65, 5.409, 5.523], [6.499, 6.269, 8.492], [6.393, 2.137, 9.937], [4.184, 0.282, 5.945], [2.167, 3.931, 6.064], [1.032, 5.817, 9.603], [8.343, 9.506, 7.962], [10.048, 2.59, 7.397], [7.692, 6.721, 9.477], [5.429, 2.134, 12.365], [9.527, 10.202, 8.859], [8.043, 5.667, 10.631], [0.786, 3.398, 5.361], [3.627, 5.378, 11.465], [2.363, 10.307, 12.082], [9.913, 9.277, 10.082], [4.362, 8.214, 10.08], [0.732, 5.977, 11.2], [2.064, 4.099, 7.699], [3.724, 9.538, 9.423], [3.072, 9.35, 13.11], [1.741, 9.798, 5.725], [8.803, 4.278, 10.885], [8.673, 8.107, 7.167], [3.147, 9.31, 7.923], [0.148, 7.408, 11.687], [5.906, 8.906, 12.279], [7.27, 9.673, 12.767], [3.262, 2.797, 5.66], [2.335, 5.307, 8.769], [6.948, 7.86, 10.334], [7.418, 0.597, 11.976], [6.819, 2.013, 11.516], [8.73, 8.985, 12.434], [0.245, 10.005, 6.259], [2.917, 3.02, 22.508], [4.038, 3.048, 18.917], [3.958, 1.579, 16.815], [0.476, 3.019, 22.569], [7.841, 1.299, 18.37], [1.625, 4.769, 22.143], [8.125, 8.268, 20.555], [0.039, 10.052, 17.243], [9.536, 6.518, 21.045], [8.166, 10.024, 22.505], [6.801, 10.012, 18.293], [4.068, 6.552, 18.883], [1.553, 6.516, 18.636], [3.997, 9.994, 18.74], [1.302, 8.283, 16.868], [8.165, 3.023, 22.507], [5.724, 3.021, 22.562], [1.624, 1.269, 22.142], [5.405, 1.271, 20.744], [6.703, 6.544, 18.725], [6.871, 4.77, 22.136], [2.644, 4.771, 18.424], [0.475, 10.017, 22.568], [9.538, 3.02, 21.039], [8.128, 1.277, 20.551], [0.102, 2.995, 17.377], [2.706, 1.235, 18.38], [9.266, 10.058, 18.889], [9.283, 1.297, 16.914], [1.233, 1.283, 16.836], [1.624, 8.268, 22.145], [6.615, 1.648, 16.708], [0.033, 6.394, 17.258], [4.286, 6.521, 21.035], [5.401, 4.771, 20.745], [6.872, 8.27, 22.137], [10.227, 4.732, 11.569], [5.314, 3.096, 17.317], [2.877, 1.271, 20.557], [9.25, 8.254, 17.103], [5.725, 6.521, 22.56], [2.918, 10.023, 22.514], [7.817, 8.284, 18.496], [2.876, 8.275, 20.558], [2.732, 8.292, 18.396], [6.874, 1.271, 22.134], [0.153, 1.27, 20.753], [9.54, 10.018, 21.038], [9.257, 6.462, 18.892], [7.869, 4.779, 18.462], [1.53, 2.992, 18.748], [4.287, 3.02, 21.036], [4.038, 4.813, 16.93], [9.261, 4.686, 16.99], [9.277, 2.999, 18.905], [0.151, 4.771, 20.757], [0.477, 6.518, 22.575], [2.92, 6.521, 22.511], [6.785, 7.912, 16.534], [5.725, 10.022, 22.563], [7.268, 9.782, 14.364], [3.94, 7.951, 16.658], [8.122, 4.777, 20.552], [2.873, 4.775, 20.555], [8.166, 6.52, 22.516], [6.731, 3.061, 18.787], [0.153, 8.265, 20.756], [8.431, 8.123, 15.158], [4.286, 10.022, 21.039], [5.311, 6.46, 17.248], [-0.279, 9.562, 15.09], [5.402, 8.272, 20.746], [8.263, 4.686, 14.543], [1.506, 10.013, 18.634], [1.242, 4.694, 16.879], [5.352, 10.107, 16.342], [9.818, 1.262, 14.307], [6.528, 4.792, 16.829], [7.695, 6.848, 14.002], [1.614, 7.997, 14.575]]}, "run_times": ["melt and quench of 2 cells with the learned potential PET-MAD, 64 runs (152 atoms): 2,760 to 8,044 s each on 4 vCPUs (AMD EPYC).", "r²SCAN relaxation, 127 runs (152 atoms): 263 to 1,882 s each on 16 vCPUs (AMD EPYC, Intel Xeon).", "HSE06 single point, 4 runs (152 atoms): 665 to 1,235 s each on 16 vCPUs (AMD EPYC, Intel Xeon)."]}